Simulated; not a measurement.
{"formula": "Cs2ZrI4Cl2", "space_group": "C2/m", "property": "refractive index and optical absorption", "method": {"name": "r²SCAN+rVV10 by independent particles, moved to HSE06's gap, without excitons, local fields, phonons or spin–orbit coupling", "program": "dft", "known_error": "In our tests on 54 crystals with direct gaps over 1.2 eV, it missed the refractive index measured below the gap by 3% on average, while Abbe numbers were about a quarter too high, and absorption near the edge was often only half the measured."}, "notes": ["If p, d or f levels of I form a band edge, spin–orbit coupling mixes them, which can brighten a weak or forbidden transition, though not one that parity forbids, and can shrink the spread between polarisations.", "The onsets share the error of HSE06's gap. In our tests on 150 semiconductors to which it gave 1 to 4 eV, HSE06 missed the measured gap by 0.3 eV on average, and was up to about 1 eV too narrow in ionic ones.", "The remaining notes are on the crystal's structure and ground state.", "The gap of a halide in r²SCAN+rVV10 is typically 25 to 35% too narrow, by our tests.", "With spin–orbit coupling a gap in r²SCAN+rVV10 is usually too narrow, so it needn't be nearer the real one than the gap without."], "caution": "Some of these results are doubtful; see the notes after them.", "structure": {"cell": {"a": 13.21, "b": 8.15, "c": 6.601, "beta": 97.91}, "sites": [["Cs", "4i", 0.3409, 0, 0.7011], ["Zr", "2a", 0, 0, 0], ["I", "8j", 0.1003, 0.25, 0.791], ["Cl", "4i", 0.1442, 0, 0.2749]], "relaxed_in": "r²SCAN+rVV10", "starting_structure": "a calculated one from the Alexandria database"}, "values": {"refractive_index_at_long_wavelengths": 2.03, "electronic_permittivity": 4.12, "refractive_index_at_589_nm": 2.15, "refractive_index_at_589_nm_by_polarisation": {"at 48° from a": 2.02, "at 40° from c": 2.19, "along b": 2.25}, "birefringence_at_long_wavelengths": 0.142, "birefringence_at_589_nm": 0.23, "abbe_number": 8.6, "onset_of_direct_absorption_at_1_per_μm_eV": 2.99, "onset_above_band_gap_eV": 0.08, "onset_of_direct_absorption_at_10_per_μm_eV": 3.04, "direct_absorption_at_589_nm_per_μm": 0, "efficiency_of_an_ideal_solar_cell_0.5_μm_thick_by_direct_absorption_percent": 4.7}, "ground_state": {"method": "r²SCAN+rVV10", "program": "dft", "energy_above_hull_meV_per_atom": 27, "magnetic_order": "none"}, "notes_on_the_results": {"notes": ["Every transition is moved up by 0.61 eV, which makes the least direct gap 2.94 eV, as in HSE06. The band gap in HSE06 is 2.91 eV, and without phonons nothing is absorbed between the two.", "The transition across r²SCAN+rVV10's least direct gap, at Γ, is forbidden or nearly so: its Kane energy 2|p|²/m is under 0.01 eV. The first transition at that point whose mean Kane energy is 1 eV or more lies 0.08 eV higher.", "Some polarisation reaches 1 per μm at 2.98 eV, and at 3.38 eV all of them do, a spread of 0.40 eV. The first polarisation lies along b and the last at 44° from a, 90° apart.", "Up to 10 eV, the mean ε₂, smoothed by 0.1 eV, has 5 peaks, of which the lowest in energy and the most prominent are 2.0 at 3.1 eV, 4.3 at 3.8 eV, 3.0 at 5.8 eV and 5.1 at 7.9 eV.", "Sunlight (AM1.5G) offers 2.4 mA/cm² above the band gap of 2.91 eV, of which a film 500 nm thick on a mirror, with no reflection at its front, absorbs 2.0. With only the radiative loss of a perfect absorber with that gap, a film's efficiency would be 4.7%.", "Spin–orbit coupling, which is left out, narrows the least direct gap by 0.19 eV, and may move the onsets by as much."]}, "run_times": {"this_property": ["HSE06 single point with band energies (9 atoms, 36 k-points, bands at 4 k-points): 23 s on 16 vCPUs (Intel Xeon).", "r²SCAN+rVV10 single point with independent-particle optics (9 atoms, 50 k-points, 121 bands, k·p interpolation between the k-points): 1.8 min on 4 vCPUs (Intel Xeon).", "r²SCAN+rVV10 single point with independent-particle optics (9 atoms, 50 k-points, 1 k-point for the optics, 25 empty bands): 51 s on 4 vCPUs (Intel Xeon).", "Together these used 17 vCPU-minutes."]}}